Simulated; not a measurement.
{"formula": "BaPaTaS6", "space_group": "P-31c", "property": "Bader charges", "method": {"name": "r²SCAN+rVV10, with Bader's analysis of the density", "program": "our DFT code", "known_error": "In our tests on over 100 crystals, our DFT code's and VASP's mean charges of an element differed by 0.01 e in the median, and by about 0.3 e at most, in perchlorates, where our DFT code's match a calculation with all the electrons."}, "notes": ["A Bader charge is not an oxidation state: in a salt it's usually smaller, and in an alloy it also counts how the atoms share the space.", "Our own script averages the atoms' charges, and gives any maximum of the density on a bond between two like atoms of a non-metal or metalloid to those atoms.", "The values leave out spin–orbit coupling.", "The remaining notes are on the crystal's structure and ground state.", "Few compounds of Pa have been made, so a missing competing phase is likelier than usual.", "The gap in r²SCAN+rVV10 is typically 20 to 30% too narrow, by our tests."], "values": {"mean_charges_e": {"Ba": 1.58, "Pa": 2.35, "Ta": 2.27, "S": -1.03}, "mean_basin_volumes_Å3": {"Ba": 28.2, "Pa": 18.7, "Ta": 12.0, "S": 32.0}}, "structure": {"cell": {"a": 6.66, "c": 13.103}, "sites": [["Ba", "2b", 0, 0, 0], ["Pa", "2c", "1/3", "2/3", 0.25], ["Ta", "2d", "2/3", "1/3", 0.25], ["S", "12i", 0.0205, 0.3956, 0.6381]], "relaxed_in": "r²SCAN+rVV10", "starting_structure": "a calculated one from the Alexandria database"}, "ground_state": {"method": "r²SCAN+rVV10", "program": "our DFT code", "energy_above_hull_meV_per_atom": 52, "magnetic_order": "none"}, "run_times": {"this_property": ["Our DFT code, r²SCAN+rVV10 single point with Bader charges (18 atoms, 108 k-points): 15 s on 16 vCPUs (Intel Xeon)."]}}